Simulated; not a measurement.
{"formula": "Ti2TaPt", "space_group": "P4_2/mmc", "property": "Bader charges", "method": {"name": "r²SCAN, with Bader's analysis of the density", "program": "our DFT code", "known_error": "In our tests on over 100 crystals, our DFT code's and VASP's mean charges of an element differed by 0.01 e in the median, and by about 0.3 e at most, in perchlorates, where our DFT code's match a calculation with all the electrons."}, "notes": ["A Bader charge is not an oxidation state: in a salt it's usually smaller, and in an alloy it also counts how the atoms share the space.", "Our own script averages the atoms' charges, and gives any maximum of the density on a bond between two like atoms of a non-metal or metalloid to those atoms.", "Electrons between the atoms, as in an electride, count as an atom's unless the density has a maximum there.", "The values leave out spin–orbit coupling."], "caution": "The crystal's structure or ground state is in some doubt; see the notes after the results.", "structure": {"cell": {"a": 5.05, "c": 5.125}, "sites": [["Ti", "4j", 0.2505, 0, 0], ["Ta", "2f", 0.5, 0.5, 0.25], ["Pt", "2c", 0, 0.5, 0]], "relaxed_in": "r²SCAN", "starting_structure": "a calculated one from the Open Quantum Materials Database"}, "values": {"mean_charges_e": {"Ti": 1.03, "Ta": 0.49, "Pt": -2.55}, "mean_basin_volumes_Å3": {"Ti": 11.5, "Ta": 16.5, "Pt": 25.9}}, "ground_state": {"method": "r²SCAN", "program": "our DFT code", "energy_above_hull_meV_per_atom": 0, "magnetic_order": "antiferromagnetic"}, "notes_on_the_results": {"notes": ["The remaining notes are on the crystal's structure and ground state.", "Only some starts reach its moments, and DFT often gives such a metal moments that the real one lacks, so this one's may not be real."]}, "run_times": {"this_property": ["Our DFT code, r²SCAN single point with Bader charges (16 atoms, 350 k-points, spin-polarised): 31 s on 16 vCPUs (AMD EPYC)."]}}